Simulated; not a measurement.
{"formula": "ScAg2", "space_group": "I4/mmm", "property": "phonon-limited electrical resistivity", "method": {"name": "Harmonic phonons and their coupling to the electrons by linear response in r²SCAN, without spin–orbit coupling, and then the Boltzmann equation, whose result our own script scales to the converged plasma energy", "program": "dft", "known_error": "In our tests it gave 0.35 to 1.6 times the measured resistivities of 37 compounds, and typically 0.85 times."}, "notes": ["The mesh of phonons stands for a supercell 13 Å wide. The electrons' smearing of 0.4 eV, with which the phonons were calculated, can hide a weak charge-density wave. For the sums over the Fermi surface, the phonons and their coupling were interpolated onto a much denser mesh.", "The resistivity that is given without an axis is the inverse of the conductivity's mean over directions, the mean free path is a mean too, and the plasma energy a root mean square.", "In our tests on 20 superconductors, λ in r²SCAN was typically 1.5 times the value inferred from experiment."], "values": {"resistivity_300K_microohm_cm": 9.3, "resistivity_by_axis_300K_microohm_cm": {"a": 9.0, "c": 9.8}, "resistivity_rise_300K_percent_per_K": 0.36, "resistivity_77K_microohm_cm": 1.6, "resistivity_of_8nm_wire_along_best_of_three_axes_300K_microohm_cm": 23, "current_weighted_mean_free_path_300K_nm": 19, "drude_lifetime_300K_fs": 27, "electronic_thermal_conductivity_by_wiedemann_franz_300K_W_per_m_K": 79, "plasma_energy_eV": 4.4, "plasma_energy_by_axis_eV": {"a": 4.6, "c": 4.2}, "root_mean_square_fermi_speed_1e6_m_per_s": 0.62, "states_of_both_spins_at_fermi_level_per_eV_per_atom": 0.36, "electron_phonon_coupling_lambda": 0.15, "transport_electron_phonon_coupling": 0.16, "phonon_energy_below_which_half_of_the_transport_coupling_lies_meV": 14, "phonon_energy_below_which_half_of_the_resistivity_at_77K_lies_meV": 12}, "structure": {"cell": {"a": 3.535, "c": 8.911}, "sites": [["Sc", "2a", 0, 0, 0], ["Ag", "4e", 0, 0, 0.3331]], "relaxed_in": "r²SCAN", "starting_structure": "a calculated one from the Materials Project"}, "ground_state": {"method": "r²SCAN", "program": "dft", "energy_above_hull_meV_per_atom": 0, "magnetic_order": "none"}, "notes_on_the_results": {"notes": ["In μΩ cm, the resistivity is 1207 times the transport coupling, λ_tr, over the square of the plasma energy in eV, times 0.96 for how fully 300 K excites the phonons, and times 1.00 for the rest: the current favours the states that scatter least, and the bands change within kT of the Fermi level. The rise with temperature and the value at 77 K are by Ziman's formula, which at 77 K lay 10 to 80% above the full Boltzmann equation in our tests.", "The wire is a square one along a, the best of three directions at right angles, whose walls scatter every electron diffusely. Wires in other directions may differ: in our two tests on cubic metals, they gave up to 7% more in NiAl, and about twice as much in ReO₃.", "The mean free path isn't scaled to the converged plasma energy, and its convergence with the mesh for the Fermi surface wasn't checked. With an eighth of the points on the mesh for the Fermi surface, the resistivity comes out 3% lower, and changes by up to 3% along single directions, and the wire's differs by under 1%. The full mesh's density of states is within 3% of the converged one. The phonons' own mesh wasn't refined. At q = (0.5, 0, 0.5) in the reciprocal axes of the cell that is given, where a distortion would double the primitive cell, the phonons are merely interpolated, so an instability there could be missed."]}, "run_times": {"this_property": ["r²SCAN single point (3 atoms, 147 k-points): 4 s on 4 vCPUs (AMD EPYC).", "r²SCAN relaxation (3 atoms, 864 k-points, 4 steps): 8 s on 4 vCPUs (AMD EPYC).", "r²SCAN relaxation (3 atoms, 4,000 k-points, 4 steps): 8 s on 16 vCPUs (AMD EPYC).", "r²SCAN DFPT electron–phonon coupling with its ground state, Boltzmann resistivity and Eliashberg equations (3 atoms, 864 k-points, 32-point q-mesh, 16,384-point fine k- and q-mesh): 29 min on 16 vCPUs (AMD EPYC).", "Together these used 7.9 vCPU-hours."]}}